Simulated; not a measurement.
{"property": "adsorption energy", "adsorbate": "C6H6", "adsorbate_name": "benzene", "adsorbate_formula": "C6H6", "surface": "a free monolayer of MoS₂", "series": ["Adsorption of substituted benzenes on a free monolayer of MoS₂, changing the substituent", "Adsorption of aromatic rings on a free monolayer of MoS₂, changing the ring"], "definition": "The energy of the slab with one adsorbate, less those of the relaxed clean slab and the free adsorbate, so that a negative one means binding. It has no zero-point, thermal or spin–orbit term.", "method": "Plane-wave PAW DFT, with a dipole correction and Gaussian smearing of 0.01 eV, extrapolated to none. r²SCAN+rVV10 relaxed the slabs at a cutoff of 570 eV with a shifted 2×2 mesh. rev-vdW-DF2, RPBE-D3, HSE06-D3 and ωB97M-V are self-consistent single points on those structures, at 510 eV (570 for ωB97M-V). D3 is the dftd3 library's, with zero damping for RPBE and Becke–Johnson damping for HSE06. The free adsorbate is in a box, at Γ, relaxed from a conformer that the learned potential OrbMol chose. The DFT code's cutoffs are the middle of a smooth edge, and its single points have its search for lower electronic states. The slab's runs have no spin, and that with the adsorbate was tested for a magnetic state.", "slab": "The sheet has the bulk crystal's lattice, and one atom is held so that it can't drift. Its cell has 32 S and 16 Mo, and one adsorbate on one side, which is 0.72 per nm².", "search": "The learned potential PET-MAD with D3 and another learned potential proposed poses from 240 starts and 48 further moves. DFT took a few steps in 6 trials, and went on to relax 2. The search was for the whole molecule, and didn't look for its reactions, whose products may lie much lower. Starts were put in contact, so a barrier may lie between the gas and a structure here.", "known_errors": "Against 9 measured energies of hydrocarbons, N₂ and CO on graphite or graphene, r²SCAN+rVV10 passed our check. It missed them by 0.01 eV on average (3% of their mean), and changes between like cases by 0.02 eV (7%). The other methods' errors in the energies were 6% in rev-vdW-DF2 and 6% in RPBE-D3. No other layered crystal was checked, so this case counts as unchecked. In 76 adsorptions of molecules on silicon and, less often, its oxide and nitride, mostly weak ones, the mean differences from our values corrected to CCSD(T) were 8% (0.05 eV) for r²SCAN+rVV10, 10% for rev-vdW-DF2, 12% for ωB97M-V, 15% for RPBE-D3 and 17% for HSE06-D3. In 70 random cases, two searches that were at least as thorough as this one differed by over 0.05 eV in five (by up to 1.2 eV, or about 50%), and in a sixth only one of them found a minimum with the molecule whole. So a lower structure is missed in a few per cent or more. In 25 cases, 1.3 to 2 times the area moved the energy by 0.02 eV on average (1%), and 0.19 at most. In 27 cases on nine crystalline faces, a slab half as thick again moved it by 0.01 eV on average (1%) and 0.08 at most, but on rutile TiO₂(110) the thickness moved it by up to 0.3 eV (12%).", "adsorption_energy_eV": {"r²SCAN+rVV10": -0.5, "rev-vdW-DF2": -0.48, "RPBE-D3": -0.54, "HSE06-D3": -0.7, "ωB97M-V": -0.61}, "agreement": "The 5 functionals agree on the sign. They span 0.22 eV, or 44% of r²SCAN+rVV10's value.", "log10_of_the_desorption_rate_per_s": {"about": "Only an estimate, which takes the binding energy for the barrier. Its prefactor of 1e16 per second is assumed, and could be off by two or three powers of ten. Each 0.1 eV of error in the energy is about another, and r²SCAN+rVV10 mostly binds too strongly, so the true rate is probably higher, and may lie outside the range. A reaction may come first.", "150 °C": {"r²SCAN+rVV10": 10, "range_over_the_functionals": [8, 10]}, "300 °C": {"r²SCAN+rVV10": 12, "range_over_the_functionals": [10, 12]}}, "in_r²SCAN+rVV10": {"geometry": {"about": "A bond here is a distance within 0.4 Å of the sum of two covalent radii, or 0.3 Å with H.", "binding": "No atom of it is within bonding distance of the surface, and it has no ordinary hydrogen bond.", "pair_that_comes_nearest_to_a_bond_ang": {"adsorbate C to surface S": 3.46}, "height_of_its_lowest_C_over_the_outermost_S_ang": 3.15, "largest_move_in_the_slab_but_for_H_ang": {"S": 0.01}, "shortest_distance_to_its_periodic_images_ang": 8.41}, "parts_of_the_energy_eV": {"straining_the_slab": 0.0, "straining_the_adsorbate": 0.0, "joining_the_two_in_those_shapes": -0.5}, "rVV10's_term_within_the_whole_eV": -0.34, "bader_charges_e": {"net_on_the_adsorbate's_atoms": 0.04}, "dipole_of_the_free_adsorbate_debye": 0.0, "shift_of_the_vacuum_level_on_adsorption_eV": -0.14, "structure": {"about": "In Å, from the slab's nearest atom, with z along the outward normal.", "cell_ang": [[12.693, 0.0, 0.0], [-6.346, 10.992, 0.0], [0.0, 0.0, 24.0]], "adsorbate": ["C 1.20 -0.71 3.16", "C 1.21 0.68 3.16", "C 0.02 1.39 3.16", "C -1.20 0.71 3.16", "C -1.21 -0.68 3.16", "C -0.02 -1.39 3.16", "H 2.13 -1.26 3.16", "H 2.16 1.21 3.16", "H 0.03 2.48 3.16", "H -2.13 1.26 3.16", "H -2.16 -1.21 3.16", "H -0.03 -2.48 3.16"], "nearest_atoms_of_the_slab": ["S 0.00 0.00 0.00", "S -1.59 2.75 0.01", "S -1.58 -2.75 0.01", "S 3.17 0.00 0.01", "S -3.17 0.00 0.01", "S 1.59 2.75 0.01", "S 1.58 -2.75 0.01", "S -4.76 -2.75 0.01", "S 0.00 5.49 0.01", "S 4.76 -2.75 0.01"]}}, "orbital_levels_from_the_vacuum_eV": {"about": "A thin slab's edges differ from a thick crystal's, and may be those of either face. An empty level within 1.2 eV of the vacuum is left out.", "r²SCAN+rVV10": {"clean_slab_over_the_whole_zone": {"highest_filled": -6.16, "lowest_empty": -4.4}, "free_adsorbate": {"highest_filled": -6.51}, "clean_slab_on_the_mesh": {"highest_filled": -6.19, "lowest_empty": -4.34}, "with_the_adsorbate_on_the_mesh": {"highest_filled": -6.04, "lowest_empty": -4.2, "shares_of_those_on_the_adsorbate": [0.01, 0.0]}}, "HSE06": {"clean_slab_over_the_whole_zone": {"highest_filled": -6.38, "lowest_empty": -4.23}, "free_adsorbate": {"highest_filled": -6.95}, "clean_slab_on_the_mesh": {"highest_filled": -6.44, "lowest_empty": -4.16}, "with_the_adsorbate_on_the_mesh": {"highest_filled": -6.33, "lowest_empty": -4.05, "shares_of_those_on_the_adsorbate": [0.0, 0.0]}}}, "runs_below": "They are those on the slab with its adsorbate, and any that ran out of memory. The references' had like inputs, and are left out with their warnings. The first steps were stopped after six on purpose, which the DFT code can call a failure.", "run_times": ["relaxations with a learned potential, and not DFT (60 atoms): 15 s on one shared H100.", "search for poses with the learned potential PET-MAD-S 1.6.0 and D3 (60 atoms): 410 s on 16 vCPUs (Intel Xeon).", "r²SCAN+rVV10 first steps from several poses in the DFT code, 2 runs (60 atoms): 256 to 536 s each on 8 vCPUs (AMD EPYC).", "r²SCAN+rVV10 relaxation, 2 runs (60 atoms): 45 to 216 s each on 8 vCPUs (AMD EPYC).", "r²SCAN+rVV10 single point (60 atoms): 645 s on 8 vCPUs (AMD EPYC).", "rev-vdW-DF2 and RPBE single points (60 atoms): 52 s on 8 vCPUs (AMD EPYC).", "HSE06 single point (60 atoms): 1,431 s on 8 vCPUs (Intel Xeon).", "run in the DFT code that needed more memory: 1,478 s on 8 vCPUs (AMD EPYC).", "ωB97M-V single point (60 atoms): 2,845 s on 16 vCPUs (Intel Xeon)."]}